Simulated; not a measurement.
{"formula": "Ba2PmBiO6", "space_group": "C2/m", "property": "band gap", "method": {"name": "HSE06, without phonons or spin–orbit coupling, but for the values that name the coupling", "program": "our DFT code", "known_error": "In our tests on six semiconductors with 4f electrons in the core, HSE06's gap was narrower than the measured one, mostly an edge of absorption, by 0.35 eV on average and by up to 0.6."}, "notes": ["Real 4f levels can lie within the gap, and absorb light below it.", "Coordinates of k are in the reciprocal axes of the conventional cell.", "The remaining notes are on the crystal's structure and ground state.", "Pm is calculated as trivalent, with its 4f electrons held in the core, so their moment and levels are left out. Its PAW file is pslibrary's, regenerated with an added f projector that was set by agreement with VASP.", "The ground state's values with spin–orbit coupling are our DFT code's without it, plus the changes that VASP finds in r²SCAN, since our DFT code can't add it with our PAW files that hold 4f electrons in the core."], "values": {"band_gap_eV": 3.56, "gap_type": "indirect", "valence_top_at": "zone-boundary point k = (0, 0, 0.5)", "conduction_bottom_at": "zone-boundary point k = (1, 0, 0)", "least_direct_gap_eV": 3.66, "least_direct_gap_at": "zone-boundary point k = (1, 0, 0)", "band_gap_with_spin_orbit_eV": 3.57, "least_direct_gap_with_spin_orbit_eV": 3.68}, "structure": {"cell": {"a": 10.631, "b": 6.15, "c": 6.199, "beta": 125.29}, "sites": [["Ba", "4i", 0.2485, 0, 0.7426], ["Pm", "2a", 0, 0, 0], ["Bi", "2d", 0, 0.5, 0.5], ["O", "4i", 0.2625, 0, 0.1941], ["O", "8j", 0.0373, 0.2597, 0.3007]], "relaxed_in": "r²SCAN", "starting_structure": "a calculated one, made by putting other elements into a structure from the Materials Project or the Crystallography Open Database and relaxing it with the learned potential PET-OMat"}, "ground_state": {"method": "r²SCAN", "program": "our DFT code", "energy_above_hull_meV_per_atom": 0, "band_gap_eV": 2.58, "band_gap_with_spin_orbit_eV": 2.6, "magnetic_order_without_4f_moments": "none"}, "notes_on_the_results": {"notes": ["The gap with spin–orbit coupling is HSE06's, plus the 0.01 eV that the coupling adds to the gap in VASP's r²SCAN on this structure. That is only an estimate. The least direct gap with it is estimated in the same way. The coupling can't be added in our DFT code, since our PAW files with 4f electrons in the core are only scalar-relativistic."]}, "run_times": {"this_property": ["Our DFT code, HSE06 single point with band energies (10 atoms, 60 k-points, bands at 6 k-points): 2.1 min on 16 vCPUs (Intel Xeon)."]}}